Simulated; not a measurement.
{"formula": "Y3PdSi3", "space_group": "Imm2", "property": "electric field gradients and quadrupole couplings", "method": {"name": "r²SCAN", "program": "our DFT code", "known_error": "In our tests on 74 crystals, none a known magnet or with a U, 83 quadrupole couplings lay typically 10% from the measured ones, but small ones can be far off, and in four salts with nearly degenerate d orbitals Fe's Mössbauer splittings were mostly 1.6 to 3 times too large."}, "notes": ["The gradients are for atoms at rest. Vzz is the tensor's principal value of largest size. A coupling is the size of eQVzz/h, for the isotope's tabulated quadrupole moment Q (Stone, IAEA, INDC(NDS)-0833, 2021). A site's number counts its element's sites in the structure's order.", "The gradient at Pd is what is left of large parts that cancel. In our repeats of gradients over 0.3 × 10²¹ V/m² that passed our other checks, our DFT code's and VASP's sizes differed by over a quarter at 3 of 36 sites of Pd and 12 of 55 of Pt.", "The gradients are those of the magnetic state, whose order, uneven filling of the orbitals or slight distortion can give a site a gradient or an asymmetry that the structure's symmetry forbids. Where it makes a site's atoms differ, the largest is given. An NQR line leaves out the hyperfine field of that order, which would split it."], "caution": "Some of these results are doubtful; see the notes after them.", "structure": {"cell": {"a": 3.942, "b": 4.206, "c": 17.928}, "sites": [["Y", "2a", 0, 0, 0], ["Y", "2a", 0, 0, 0.3688], ["Y", "2b", 0, 0.5, 0.6863], ["Pd", "2b", 0, 0.5, 0.1195], ["Si", "2a", 0, 0, 0.5374], ["Si", "2a", 0, 0, 0.8309], ["Si", "2b", 0, 0.5, 0.2496]], "relaxed_in": "r²SCAN", "starting_structure": "a guess, made by putting other elements into a known structure and scaling its cell"}, "values": {"sites": {"Y1": {"Vzz_1e21_V_per_m2": 3.59, "asymmetry": 0.11}, "Y2": {"Vzz_1e21_V_per_m2": -2.13, "asymmetry": 0.15}, "Y3": {"Vzz_1e21_V_per_m2": 3.89, "asymmetry": 0.45}, "Pd": {"Vzz_1e21_V_per_m2": 11.1, "asymmetry": 0.47, "Vzz_axis": "along b", "isotope": "105Pd", "quadrupole_coupling_size_MHz": 177, "highest_NQR_line_MHz": 51.0}, "Si1": {"Vzz_1e21_V_per_m2": 0.89, "asymmetry": 0.83}, "Si2": {"Vzz_1e21_V_per_m2": -2.08, "asymmetry": 0.74}, "Si3": {"Vzz_1e21_V_per_m2": 3.39, "asymmetry": 0.18}}}, "ground_state": {"method": "r²SCAN", "program": "our DFT code", "energy_above_hull_meV_per_atom": 62, "magnetic_order": "ferromagnetic", "kind_of_order_is_decided_in_this_method": false}, "notes_on_the_results": {"notes": ["By Löwdin's projections, Pd's d orbitals hold 9.27 electrons, and dxy + dx²−y² − (dxz + dyz)/2 − dz² is −0.08, with z along the axis of Vzz. These counts move charge from anions to cations, so they compare only between sites with like neighbours, and to about 0.03 electron. A positive imbalance makes Vzz more positive, but uneven p orbitals, which aren't counted, often outweigh it.", "At Y1, Y2, Y3, Si1, Si2 and Si3, a coarser mesh of k-points may change the gradient by up to a quarter, or by 0.04 × 10²¹ V/m² where it is small.", "Where the asymmetry is near 1, Vzz's sign and axis say little.", "The remaining notes are on the crystal's structure and ground state.", "The crystal lies 62 meV per atom above another structure of this formula, one from Alexandria in space group C2/m.", "The magnetic order is undecided, since the lowest states are too close to rank with confidence. DFT often gives a metal weak moments that the real one lacks, so this one's may not be real."]}, "run_times": {"this_property": ["Our DFT code, r²SCAN single point with electric field gradients, 2 runs (7 atoms, spin-polarised): 48 s (1,280 k-points) and 78 s (3,087 k-points) on 16 vCPUs (AMD EPYC).", "Our DFT code, r²SCAN single point (7 atoms, 640 k-points, spin-polarised): 25 s on 16 vCPUs (AMD EPYC).", "Together these used 40 vCPU-minutes."]}}